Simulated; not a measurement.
{"formula": "CaPdVO5", "space_group": "P-1", "property": "electric field gradients and quadrupole couplings", "method": {"name": "r²SCAN", "program": "dft", "known_error": "In our tests on 74 crystals, none a known magnet or with a U, 83 quadrupole couplings lay typically 10% from the measured ones, but small ones can be far off, and in four salts with nearly degenerate d orbitals Fe's Mössbauer splittings were mostly 1.6 to 3 times too large."}, "notes": ["The gradients are for atoms at rest. Vzz is the tensor's principal value of largest size. A coupling is the size of eQVzz/h, for the isotope's tabulated quadrupole moment Q (Stone, IAEA, INDC(NDS)-0833, 2021). A site's number counts its element's sites in the structure's order.", "The gradients are those of the magnetic state, whose order, uneven filling of the orbitals or slight distortion can give a site a gradient or an asymmetry that the structure's symmetry forbids. Where it makes a site's atoms differ, the largest is given. An NQR line leaves out the hyperfine field of that order, which would split it.", "The remaining notes are on the crystal's structure and ground state.", "r²SCAN can choose the wrong magnetic order, or give one to a crystal that really has none."], "caution": "Some of these results are doubtful; see the notes after them.", "values": {"sites": {"Ca": {"Vzz_1e21_V_per_m2": 2.18, "asymmetry": 1.0, "isotope": "43Ca", "quadrupole_coupling_size_MHz": 2.15, "highest_NQR_line_MHz": 0.412}, "Pd1": {"Vzz_1e21_V_per_m2": null}, "Pd2": {"Vzz_1e21_V_per_m2": null}, "V": {"Vzz_1e21_V_per_m2": -3.03, "asymmetry": 0.99, "isotope": "51V", "quadrupole_coupling_size_MHz": 3.81, "highest_NQR_line_MHz": 0.73}, "O1": {"Vzz_1e21_V_per_m2": 4.09, "asymmetry": 0.42, "isotope": "17O", "quadrupole_coupling_size_MHz": 2.53, "highest_NQR_line_MHz": 0.736}, "O2": {"Vzz_1e21_V_per_m2": 8.2, "asymmetry": 0.18, "isotope": "17O", "quadrupole_coupling_size_MHz": 5.08, "highest_NQR_line_MHz": 1.51}, "O3": {"Vzz_1e21_V_per_m2": 6.4, "asymmetry": 0.44, "isotope": "17O", "quadrupole_coupling_size_MHz": 3.96, "highest_NQR_line_MHz": 1.15}, "O4": {"Vzz_1e21_V_per_m2": -1.61, "asymmetry": 0.3, "isotope": "17O", "quadrupole_coupling_size_MHz": 0.995, "highest_NQR_line_MHz": 0.293}, "O5": {"Vzz_1e21_V_per_m2": 6.0, "asymmetry": 0.26, "isotope": "17O", "quadrupole_coupling_size_MHz": 3.72, "highest_NQR_line_MHz": 1.1}}}, "structure": {"cell": {"a": 5.681, "b": 6.022, "c": 6.915, "alpha": 107.04, "beta": 97.72, "gamma": 111.11}, "sites": [["Ca", "2i", 0.3541, 0.6986, 0.2341], ["Pd", "1a", 0, 0, 0], ["Pd", "1b", 0, 0, 0.5], ["V", "2i", 0.3284, 0.6583, 0.7459], ["O", "2i", 0.0694, 0.6502, 0.852], ["O", "2i", 0.085, 0.9125, 0.2418], ["O", "2i", 0.2862, 0.3588, 0.5925], ["O", "2i", 0.3704, 0.8475, 0.606], ["O", "2i", 0.3992, 0.2428, 0.0451]], "relaxed_in": "r²SCAN", "starting_structure": "a calculated one from the Alexandria database"}, "ground_state": {"method": "r²SCAN", "program": "dft", "energy_above_hull_meV_per_atom": 82, "magnetic_order": "antiferromagnetic", "kind_of_order_is_decided_in_this_method": false}, "notes_on_the_results": {"notes": ["In 10²¹ V/m², Vzz comes out as +3.87 (asymmetry 0.10) at Pd1 and −20.8 (asymmetry 0.17) at Pd2. That isn't given as a value, since it's what is left of large parts that cancel, on which our codes have disagreed.", "By Löwdin's projections, V's d orbitals hold 3.29 electrons, and dxy + dx²−y² − (dxz + dyz)/2 − dz² is −0.08, with z along the axis of Vzz. These counts move charge from anions to cations, so they compare only between sites with like neighbours, and to about 0.03 electron. A positive imbalance makes Vzz more positive, but uneven p orbitals, which aren't counted, often outweigh it.", "Where the asymmetry is near 1, Vzz's sign and axis say little.", "The remaining notes are on the crystal's structure and ground state.", "The crystal's relaxation began in space group C2/c with 16 atoms in the primitive cell, and didn't keep that symmetry.", "Against the structure on which the magnetic orders were first compared, the lowest one's relaxation strains the crystal by up to 6.0% and shifts atoms by up to 0.31 Å.", "Without a U, the gap in r²SCAN of a compound with moments on an open d shell can be several times too narrow."]}, "run_times": {"this_property": ["r²SCAN single point with electric field gradients (32 atoms, 256 k-points, spin-polarised): 3.5 min on 16 vCPUs (AMD EPYC).", "r²SCAN single point (32 atoms, 256 k-points, spin-polarised): 3.7 min on 16 vCPUs (AMD EPYC).", "Together these used 1.9 vCPU-hours."]}}